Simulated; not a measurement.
{"formula": "V4O7F5", "space_group": "P1", "property": "electric field gradients and quadrupole couplings", "method": {"name": "r²SCAN+U (U = 1 eV on V)", "program": "dft", "known_error": "In our tests on 74 crystals, none a known magnet or with a U, 83 quadrupole couplings lay typically 10% from the measured ones, but small ones can be far off, and in four salts with nearly degenerate d orbitals Fe's Mössbauer splittings were mostly 1.6 to 3 times too large."}, "notes": ["The gradients are for atoms at rest. Vzz is the tensor's principal value of largest size. A coupling is the size of eQVzz/h, for the isotope's tabulated quadrupole moment Q (Stone, IAEA, INDC(NDS)-0833, 2021). A site's number counts its element's sites in the structure's order.", "The gradients are those of the magnetic state, whose order, uneven filling of the orbitals or slight distortion can give a site a gradient or an asymmetry that the structure's symmetry forbids. Where it makes a site's atoms differ, the largest is given. An NQR line leaves out the hyperfine field of that order, which would split it.", "The remaining notes are on the crystal's structure and ground state.", "r²SCAN+U can choose the wrong magnetic order, or give one to a crystal that really has none.", "A U can give moments to a compound with one d electron that really has none, as it does the metal SrVO₃, and VO₂, whose ions really pair."], "caution": "Some of these results are doubtful; see the notes after them.", "structure": {"cell": {"a": 5.078, "b": 5.23, "c": 8.812, "alpha": 105.98, "beta": 90.01, "gamma": 118.62}, "sites": [["V", "1a", 0, 0, 0], ["V", "1a", 0.2097, 0.4988, 0.7867], ["V", "1a", 0.4952, -0.0051, 0.5065], ["V", "1a", 0.7622, 0.5656, 0.2662], ["O", "1a", 0.1875, 0.8014, 0.3729], ["O", "1a", 0.198, 0.8123, 0.9438], ["O", "1a", 0.2257, 0.3126, 0.9126], ["O", "1a", 0.6768, 0.8032, 0.4516], ["O", "1a", 0.7022, 0.8022, 0.866], ["O", "1a", 0.8124, 0.7839, 0.1544], ["O", "1a", 0.8583, 0.3066, 0.7039], ["F", "1a", 0.3155, 0.8264, 0.6638], ["F", "1a", 0.3424, 0.2872, 0.204], ["F", "1a", 0.3559, 0.3251, 0.6185], ["F", "1a", 0.7217, 0.3029, 0.4158], ["F", "1a", 0.845, 0.2766, 0.1199]], "relaxed_in": "r²SCAN+U (U = 1 eV on V)", "starting_structure": "a calculated one from the Alexandria database"}, "values": {"sites": {"V1": {"Vzz_1e21_V_per_m2": -4.25, "asymmetry": 0.58, "Vzz_axis": "at 25° to its shortest bond (to O)", "isotope": "51V", "quadrupole_coupling_size_MHz": 5.35, "highest_NQR_line_MHz": 1.11}, "V2": {"Vzz_1e21_V_per_m2": -3.88, "asymmetry": 0.78, "Vzz_axis": "at 21° to its shortest bond (to O)", "isotope": "51V", "quadrupole_coupling_size_MHz": 4.88, "highest_NQR_line_MHz": 0.977}, "V3": {"Vzz_1e21_V_per_m2": -5.23, "asymmetry": 0.42, "Vzz_axis": "at 28° to its shortest bond (to O)", "isotope": "51V", "quadrupole_coupling_size_MHz": 6.58, "highest_NQR_line_MHz": 1.38}, "V4": {"Vzz_1e21_V_per_m2": 5.4, "asymmetry": 0.2, "Vzz_axis": "towards a neighbouring O", "isotope": "51V", "quadrupole_coupling_size_MHz": 6.79, "highest_NQR_line_MHz": 1.45}, "O1": {"Vzz_1e21_V_per_m2": -3.36, "asymmetry": 0.4, "isotope": "17O", "quadrupole_coupling_size_MHz": 2.08, "highest_NQR_line_MHz": 0.605}, "O2": {"Vzz_1e21_V_per_m2": -5.15, "asymmetry": 0.49, "isotope": "17O", "quadrupole_coupling_size_MHz": 3.19, "highest_NQR_line_MHz": 0.916}, "O3": {"Vzz_1e21_V_per_m2": -4.27, "asymmetry": 0.73, "isotope": "17O", "quadrupole_coupling_size_MHz": 2.64, "highest_NQR_line_MHz": 0.732}, "O4": {"Vzz_1e21_V_per_m2": -3.88, "asymmetry": 0.43, "isotope": "17O", "quadrupole_coupling_size_MHz": 2.4, "highest_NQR_line_MHz": 0.696}, "O5": {"Vzz_1e21_V_per_m2": 2.05, "asymmetry": 0.88, "isotope": "17O", "quadrupole_coupling_size_MHz": 1.27, "highest_NQR_line_MHz": 0.342}, "O6": {"Vzz_1e21_V_per_m2": 2.09, "asymmetry": 0.05, "isotope": "17O", "quadrupole_coupling_size_MHz": 1.29, "highest_NQR_line_MHz": 0.388}, "O7": {"Vzz_1e21_V_per_m2": -1.35, "asymmetry": 0.76, "isotope": "17O", "quadrupole_coupling_size_MHz": 0.834, "highest_NQR_line_MHz": 0.229}, "F1": {"Vzz_1e21_V_per_m2": 12.3, "asymmetry": 0.19}, "F2": {"Vzz_1e21_V_per_m2": 10.8, "asymmetry": 0.27}, "F3": {"Vzz_1e21_V_per_m2": 11.7, "asymmetry": 0.26}, "F4": {"Vzz_1e21_V_per_m2": 12.0, "asymmetry": 0.04}, "F5": {"Vzz_1e21_V_per_m2": 12.7, "asymmetry": 0.18}}}, "ground_state": {"method": "r²SCAN+U", "program": "dft", "energy_above_hull_meV_per_atom": 7, "magnetic_order": "antiferromagnetic"}, "notes_on_the_results": {"notes": ["By Löwdin's projections, V1's d orbitals hold 3.12 electrons, and dxy + dx²−y² − (dxz + dyz)/2 − dz² is −0.20, with z along the axis of Vzz; V3's d orbitals hold 3.10 electrons, and dxy + dx²−y² − (dxz + dyz)/2 − dz² is −0.23, with z along the axis of Vzz; V4's d orbitals hold 3.09 electrons, and dxy + dx²−y² − (dxz + dyz)/2 − dz² is +0.40, with z along the axis of Vzz. These counts move charge from anions to cations, so they compare only between sites with like neighbours, and to about 0.03 electron. A positive imbalance makes Vzz more positive, but uneven p orbitals, which aren't counted, often outweigh it.", "Where the asymmetry is near 1, Vzz's sign and axis say little.", "The remaining notes are on the crystal's structure and ground state.", "The electrons with a U may settle in several states, and this is the lowest that a search found in this cell."]}, "run_times": {"this_property": ["r²SCAN+U single point with electric field gradients (32 atoms, 112 k-points, spin-polarised): 2.0 min on 16 vCPUs (Intel Xeon).", "r²SCAN+U single point (32 atoms, 112 k-points, spin-polarised): 2.0 min on 16 vCPUs (AMD EPYC).", "Together these used 63 vCPU-minutes."]}}